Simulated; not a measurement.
{"formula": "CsSrCl3", "space_group": "Pm-3m", "property": "lattice thermal conductivity", "of": {"temperature_K": 300}, "method": {"name": "harmonic phonons by finite displacements in r²SCAN+rVV10", "program": "Our DFT code for the forces and phonopy 4.13 for the interpolation, with our own scripts for the force constants and sums", "known_error": "In our tests of r²SCAN, 11 of 136 crystals with a measured structure had an imaginary mode, and in 7 crystals whose lowest mode was at 20i to 73i cm⁻¹, VASP's lay within 9 cm⁻¹ of it."}, "notes": ["The remaining notes are on the crystal's structure and ground state.", "The gap of a halide in r²SCAN+rVV10 is typically 25 to 35% too narrow, by our tests."], "caution": "Some of these results are doubtful; see the notes after them.", "structure": {"cell": {"a": 5.624}, "sites": [["Cs", "1a", 0, 0, 0], ["Sr", "1b", 0.5, 0.5, 0.5], ["Cl", "3c", 0, 0.5, 0.5]], "relaxed_in": "r²SCAN+rVV10", "starting_structure": "a calculated one from the Materials Cloud three-dimensional crystals database, as copied in the data set Massive Atomic Diversity"}, "values": {"conductivity_W_per_m_K": null}, "ground_state": {"method": "r²SCAN+rVV10", "program": "our DFT code", "energy_above_hull_meV_per_atom": 36, "magnetic_order": "none"}, "notes_on_the_results": {"notes": ["No conductivity was calculated, since the Boltzmann equation needs every phonon to be real.", "There are imaginary modes at 7 of the 10 wavevectors that were calculated. The lowest calculated mode is 50i cm⁻¹ at R. It has 100% of its kinetic energy on Cl. Cl moves furthest. So the crystal would distort at 0 K, unless zero-point motion prevents it. Heat can make such a structure stable, which harmonic phonons can't show.", "The remaining notes are on the crystal's structure and ground state.", "Another structure of this formula, one from the Materials Project in space group Pnma, lies 17 meV per atom below the crystal."]}, "run_times": {"this_property": ["Our DFT code, r²SCAN+rVV10 single point, 10 runs: from 7 s (5 atoms, 4×4×4 k-mesh) to 19 s (10 atoms, 32 k-points) on 4 vCPUs (AMD EPYC), summing to 2.4 min.", "Our DFT code, r²SCAN+rVV10 single point, 15 runs (20 atoms, 16 k-points): 8 to 13 s each on 16 vCPUs (AMD EPYC), summing to 2.6 min.", "Our DFT code, r²SCAN DFPT permittivity and Born charges with their ground state (5 atoms, 54 k-points, further k-points of its own for the field's response): 15 s on 4 vCPUs (AMD EPYC).", "phonopy, phonon spectrum and thermal properties from given force constants (5 atoms): 2 s on 4 vCPUs (AMD EPYC).", "phonopy, phonon density of states from given force constants (5 atoms): 3 s on 4 vCPUs (AMD EPYC).", "Together these used 53 vCPU-minutes."]}}